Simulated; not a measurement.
{"material": "A free film of rock salt (Fm-3m) MgO with (100) faces, 8 layers of cations thick, in a 2×2 cell, at its crystal's own lattice, with 1 × (NH3 taken up) on each face of the cell", "series": ["A free film of rock salt (Fm-3m) MgO with (100) faces, 8 layers of cations thick, in a 2×2 cell, at its crystal's own lattice, with both faces ended alike. What changes is the ending.", "A free film of rock salt (Fm-3m) MgO with (100) faces, 8 layers of cations thick, in a 2×2 cell, at its crystal's own lattice, with n × (NH3 taken up) on each face of the cell. What changes is the number n."], "method": "Plane-wave PAW DFT in VASP 6.6.1, with static nuclei and a 600 eV cutoff, on a neutral periodic film of Mg32O32H6N2 with 14 Å of vacuum and a dipole correction. It was cut from the crystal's r²SCAN+rVV10 structure (indexed on a cell of 4.187, 4.187 and 4.187 Å at 90.0°, 90.0° and 90.0°), with a face of 5.921 × 5.921 Å at 90.0°. Energies are on a 2×2 k-mesh that is shifted off Γ. Levels are on a 3×3 one with Γ, which can miss a band's edge, and so are HSE06's energies, as differences from r²SCAN+rVV10's. One-shot HSE06 is HSE06's energy and levels on r²SCAN+rVV10's orbitals, without self-consistency. There is no vibrational energy, substrate or electrode. The learned potential PET-MAD, with an electrostatic term of ours, relaxed 483 arrangements of a face on 1 cut of the crystal, with the inside held, and then 26 whole films. With its steps, r²SCAN+rVV10 relaxed 2 structures, and this is the lowest that keeps the phase. The others ended +0.01 eV from it. No larger cell was searched, and no other phase unless the film fell into it. Its cations were cut only as they can be in the face's smallest cell. Every atom was free, with no symmetry. The other functionals' values are single points on that structure and on its crystal's. By our own marks, a film keeps its phase if at most a twentieth of its middle layers' bonds break, as few are new, and as vectors they lie within 0.35 Å of the crystal's on average. A bond that moves by over 1.2 Å counts as broken.", "known_errors": ["r²SCAN+rVV10's adsorption energies of water, with no vibrations, against 10 heats measured on oxides' powders: 39% off on average (our mark is 25%), and 10 are too large in size; the changes between them are 59% off (mark 50%), and 26 of 33 go the right way. This missed our marks.", "r²SCAN+rVV10's adsorption energies of water and ammonia, with no vibrations, against 6 from thermal desorption off single faces of TiO2 and MgO: 24% off on average (our mark is 25%), and 5 are too large in size; the changes between them are 40% off (mark 50%), and 6 of 6 go the right way. This met our marks.", "r²SCAN+rVV10's surface energies with water, against 7 measured on powders: 62% off on average (our mark is 25%), and 0 are too large in size; the changes between them are 92% off (mark 50%), and 13 of 17 go the right way. This missed our marks.", "The crystals' ionisation energies in HSE06, one-shot or self-consistent, against 9 from photoemission on oxides and GaN: 7% off on average (our mark is 10%), and 3 are too large in size; the changes between them are 71% off (mark 50%), and 24 of 27 go the right way. This missed our marks.", "A search with twice the effort, from another seed, found a lower form, by over 0.02 J/m², in 3 of 34 films with an ending or moved ions that keep their phase. The largest gain was 0.09 J/m², or 8% of their mean surface energy.", "The records give the forms so found, but a film with no such start may have missed as much.", "With hydrogen on the faces, the levels depend on which of several nearly tied arrangements is lowest. In 33 of our first 94 watered films with several forms, those within 0.1 eV of each other differed by over 0.5 eV in the vacuum's step, and by up to 1.9 eV, or 30% of an ionisation energy.", "In PBEsol, Quantum ESPRESSO's energies for each area differ from VASP's by 1.1% on average, in 82 of our bare films.", "On average over the 12 of our bare MgO films that had both, one-shot HSE06 differs from self-consistent HSE06 by 0.3% in the energy for each area, +0.18 eV (+3.1%) in the ionisation energy and +0.05 eV (+1.3%) in the gap."], "thickness_at_the_crystal's_density_nm": 1.67, "r²SCAN+rVV10_phase": "Of the 144 bonds that its middle has as cut, it has broken 0, and it has made 0 new. As vectors they lie 0.01 Å from the crystal's. The coordination there is 6.0. So it keeps its phase.", "energies": {"about": "The film's energy over that of its crystal and the gases, for the area of its two faces, so it's their mean. The cell takes up 2 NH3, as free molecules at 0 K.", "surface_energy_J_per_m2": {"r²SCAN+rVV10": 1.006, "r²SCAN": 0.87, "PBEsol": 0.779, "LDA": 0.876, "one-shot HSE06": 0.81, "spread_as_percent_of_the_main_value": 23}, "the_compound's_usual_phase": "rock salt (Fm-3m)", "the_film's_energy_over_that_phase's_crystal_and_the_gases_meV_per_cation": {"r²SCAN+rVV10": 137.6, "r²SCAN": 119.0, "PBEsol": 106.5, "LDA": 119.8, "one-shot HSE06": 110.8}, "coverage": "2.85 × (NH3 taken up) per nm²", "energy_of_the_change_from_the_bare_film_eV": {"for": "each (NH3 taken up)", "r²SCAN+rVV10": -0.608, "r²SCAN": -0.496, "PBEsol": -0.485, "LDA": -0.694, "one-shot HSE06": -0.372, "methods_agree_on_the_sign": "yes"}}, "r²SCAN+rVV10_stress": {"about": "The film's stress beyond its crystal's, as the mean of its two faces. It's positive where a face would shrink, and x is along the cell's first axis.", "surface_stress_N_per_m": {"xx": 3.05, "yy": 3.05, "xy": -0.03}}, "levels_eV": {"the_top's_vacuum_over_the_bottom's": {"r²SCAN+rVV10": 0.0, "r²SCAN": 0.0, "PBEsol": 0.0, "LDA": 0.0}, "about_the_edges": "Against the vacuum beside each face. The film's own edges are its last filled and first empty levels, wherever in the film they lie. The crystal's edges are those of the bulk, placed by the mean potential at the middle layers' cations, so they leave out surface states and confinement.", "the_film's_own_edges": {"r²SCAN+rVV10": {"top": {"ionisation_energy": 3.97, "electron_affinity": 0.77}, "bottom": {"ionisation_energy": 3.97, "electron_affinity": 0.77}, "gap": 3.2}, "one-shot HSE06": {"top": {"ionisation_energy": 4.76, "electron_affinity": 0.79}, "bottom": {"ionisation_energy": 4.75, "electron_affinity": 0.79}, "gap": 3.96}}, "the_crystal's_edges": {"r²SCAN+rVV10": {"top": {"ionisation_energy": 3.96, "electron_affinity": -1.79}, "bottom": {"ionisation_energy": 3.96, "electron_affinity": -1.79}, "gap": 5.75}, "one-shot HSE06": {"top": {"ionisation_energy": 4.74, "electron_affinity": -1.86}, "bottom": {"ionisation_energy": 4.74, "electron_affinity": -1.86}, "gap": 6.6}}, "change_in_the_crystal's_ionisation_energy_from_the_bare_film_as_the_faces'_mean": {"r²SCAN+rVV10": -1.5, "one-shot HSE06": -1.5, "methods_agree_on_the_sign": "yes"}}, "r²SCAN+rVV10_structure": {"about": "Coordinations are Hoppe's effective ones, with their weighted bond lengths. An anion's charge is Bader's, with its hydrogens'. A face's anions are those down to 1.2 Å under its outer layer of cations.", "space_group_within_0.05_A": "Cm", "its_cut_leaves_two_like_faces": true, "the_crystal": {"coordination": 6.0, "bond_A": 2.093, "bader_charge_e": 1.67, "anions": ["4 O on 6 cations at 2.09 Å, -1.67 e"]}, "layers_of_cations_from_the_top": {"coordination": [5.2, 6.0, 6.0, 6.0, 6.0, 6.0, 6.0, 5.2], "bond_A": [2.098, 2.098, 2.094, 2.094, 2.094, 2.094, 2.098, 2.098], "bader_charge_e": [1.67, 1.67, 1.67, 1.67, 1.67, 1.67, 1.67, 1.67]}, "spacings_between_them_A": [2.078, 2.1, 2.095, 2.096, 2.095, 2.1, 2.078], "their_changes_from_the_crystal's_percent": [-0.7, 0.3, 0.1, 0.1, 0.1, 0.3, -0.7], "each_face's_anions_and_any_foreign_ones_inside": {"top": ["1 NH3 on 1 cation at 2.24 Å, -0.02 e", "4 O on 5 cations at 2.10 Å, -1.67 e"], "bottom": ["1 NH3 on 1 cation at 2.24 Å, -0.02 e", "4 O on 5 cations at 2.10 Å, -1.67 e"]}, "cell_A": [[5.921, 0.0, 0.0], [0.0, 5.921, 0.0], [0.0, 0.0, 34.4]], "fractional_positions": {"H": "0.9019 0.0936 0.7961; 0.0988 0.8962 0.7953; 0.8487 0.8461 0.7759; 0.5983 0.5969 0.2237; 0.8479 0.6485 0.2041; 0.6508 0.8459 0.2039", "N": "0.9694 0.9661 0.7803; 0.7188 0.7172 0.2194", "Mg": "0.0063 0.0058 0.7158; 0.5027 0.5021 0.7117; 0.5027 0.0034 0.7116; 0.0039 0.5021 0.7116; 0.7545 0.7540 0.6523; 0.2526 0.7539 0.6523; 0.7544 0.2521 0.6523; 0.2527 0.2522 0.6522; 0.5037 0.5033 0.5913; 0.0036 0.0031 0.5913; 0.0035 0.5033 0.5911; 0.5037 0.0031 0.5911; 0.7536 0.2532 0.5303; 0.2536 0.7533 0.5303; 0.2536 0.2532 0.5303; 0.7536 0.7533 0.5303; 0.5036 0.5033 0.4694; 0.0036 0.0032 0.4694; 0.5036 0.0032 0.4694; 0.0036 0.5033 0.4694; 0.2537 0.7531 0.4085; 0.7535 0.2533 0.4085; 0.7535 0.7531 0.4084; 0.2537 0.2533 0.4084; 0.0027 0.0022 0.3475; 0.0026 0.5040 0.3474; 0.5044 0.0021 0.3474; 0.5045 0.5040 0.3474; 0.7540 0.2522 0.2881; 0.2527 0.7534 0.2881; 0.2528 0.2522 0.2880; 0.7563 0.7558 0.2839", "O": "0.7504 0.7498 0.7143; 0.2551 0.7508 0.7138; 0.7514 0.2545 0.7138; 0.2556 0.2551 0.7135; 0.0034 0.0029 0.6525; 0.5037 0.0028 0.6519; 0.0032 0.5033 0.6519; 0.5036 0.5032 0.6518; 0.2534 0.2530 0.5912; 0.2534 0.7534 0.5912; 0.7538 0.2530 0.5912; 0.7538 0.7534 0.5912; 0.5036 0.5032 0.5303; 0.0036 0.5032 0.5303; 0.5036 0.0032 0.5303; 0.0036 0.0032 0.5303; 0.7536 0.7532 0.4694; 0.2536 0.7532 0.4694; 0.7536 0.2532 0.4694; 0.2536 0.2532 0.4693; 0.5038 0.5034 0.4084; 0.0034 0.5034 0.4084; 0.5038 0.0030 0.4084; 0.0034 0.0030 0.4084; 0.2537 0.2532 0.3479; 0.7533 0.2533 0.3477; 0.2538 0.7528 0.3477; 0.7534 0.7530 0.3471; 0.0057 0.0051 0.2862; 0.0052 0.5008 0.2859; 0.5014 0.0046 0.2859; 0.5005 0.4999 0.2854"}}, "run_times": ["a crystal's r²SCAN+rVV10 relaxation in VASP, with steps from PET-MAD (2 atoms): 89 s on 8 vCPUs (AMD EPYC).", "a search of the faces with the learned potential PET-MAD, 5 runs (16 to 72 atoms): 85 to 378 s each on 16 vCPUs (AMD EPYC, Intel Xeon).", "a film's r²SCAN+rVV10 relaxation in VASP, with steps from PET-MAD (16 atoms): 178 s on 16 vCPUs (AMD EPYC).", "a film's r²SCAN+rVV10 relaxation in VASP, with steps from PET-MAD, 3 runs (72 atoms): 197 to 2,130 s each on 32 vCPUs (AMD EPYC, Intel Xeon).", "relaxations with the learned potential PET-MAD (72 atoms): 47 s on 8 vCPUs (Intel Xeon).", "a film's single points in VASP, in r²SCAN+rVV10, r²SCAN, PBEsol and the LDA, with Bader's charges by critic2 (72 atoms): 710 s on 32 vCPUs (AMD EPYC).", "a film's one-shot HSE06 single point in VASP, after one in r²SCAN+rVV10 (72 atoms): 598 s on 32 vCPUs (AMD EPYC).", "a crystal's single points in VASP, in r²SCAN+rVV10, r²SCAN, PBEsol and the LDA, with Bader's charges by critic2, 3 runs (2 to 8 atoms): 55 to 168 s each on 8 vCPUs (AMD EPYC).", "a crystal's one-shot HSE06 single point in VASP, after one in r²SCAN+rVV10, 3 runs (2 to 8 atoms): 62 to 173 s each on 8 vCPUs (AMD EPYC).", "a film's single points in VASP, in r²SCAN+rVV10, r²SCAN, PBEsol and the LDA, with Bader's charges by critic2 (16 atoms): 164 s on 16 vCPUs (AMD EPYC).", "a film's one-shot HSE06 single point in VASP, after one in r²SCAN+rVV10 (16 atoms): 203 s on 16 vCPUs (AMD EPYC).", "a molecule's r²SCAN+rVV10 relaxation in VASP, and its single points in the other functionals (4 atoms): 344 s on 16 vCPUs (Intel Xeon)."]}